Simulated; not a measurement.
{"formula": "Rb3PuNb2O8", "space_group": "P-3m1", "property": "relaxed structure and formation energy", "method": {"name": "r²SCAN+U (U = 1 eV on Pu)", "program": "dft", "known_error": "On 18 oxides and halides of Np and Pu in our tests, each left out of the fit of its elements' energies, it missed measured formation enthalpies by 0.04 eV per atom on average, but, partly against estimated enthalpies, it put some halides 0.05 to 0.27 too low. Its competing phases and elements may have used any of our builds."}, "notes": ["A learned potential took the relaxation's first steps, and DFT finished it. No distortion of lower symmetry was looked for, except any that an order of spins or orbitals brings, so the crystal may be unstable against one.", "The values with spin–orbit coupling rest on a further run, with no atom moved and the spins started along c. All the others leave it out.", "The energies of the metals with a U, and of O₂, F₂ and Cl₂, each have a shift that is fitted to measured formation enthalpies.", "The density takes Pu's mass number as 244.", "A label such as Rb1 counts that element's sites, in the structure's order.", "The formation energy is relative to bcc Rb, Pu's fitted energy, bcc Nb and O₂'s fitted energy.", "Our list of phases has no other structure of this formula, so none was compared.", "The moments on plutonium are the spins alone, without the orbital moment, which opposes the spin and is usually as large or larger. The real moments on plutonium, and their order, may be quite different, or they may vanish. With five 5f electrons plutonium's real moment is about 1 μB at most, and with six it is zero, so a larger spin here doesn't mean a larger real moment.", "Plutonium has no stable isotope, so this crystal is radioactive.", "Its gap is called direct or indirect in the zone of the magnetic cell, which is twice as large as the crystal's primitive cell and folds its bands.", "The formation energy isn't corrected for spin–orbit coupling.", "In our tests on NpO₂ and PuO₂, the gap in r²SCAN+U was 0.9 to 1.4 eV too narrow (against the measured gaps in McCleskey et al., J. Appl. Phys. 113, 013515, 2013).", "With spin–orbit coupling a gap in r²SCAN+U is usually too narrow, so it needn't be nearer the real one than the gap without.", "r²SCAN+U can choose the wrong magnetic order, or give one to a crystal that really has none."], "caution": "Some of these results are doubtful; see the notes after them.", "values": {"formation_energy_eV_per_atom": -2.832, "energy_above_hull_meV_per_atom": 3, "band_gap_eV": 2.0, "gap_is_direct": true, "least_direct_gap_eV": 2.0, "density_g_per_cm3": 4.99, "volume_Å3_per_atom": 19.34, "magnetic_order": "antiferromagnetic", "kind_of_order_is_decided_in_this_method": false, "net_moment_μB_per_formula_unit": 0.0, "band_gap_with_spin_orbit_eV": 1.76, "dimensions_of_bonding": 3, "is_polar": false, "nearest_neighbours_Å": {"Nb–O": 1.79, "Pu–O": 2.36, "Rb–O": 2.65}, "neighbours": {"Rb1": "12 O (6 at 3.16 and 6 at 3.62 Å)", "Rb2": "10 O (1 at 2.65, 6 at 3.13 and 3 at 3.35 Å)", "Pu": "6 O at 2.36 Å [PuO₆ octahedron, angles 87 to 93°]", "Nb": "4 O (1 at 1.79 and 3 at 1.88 Å) [NbO₄ tetrahedron]", "O1": "1 Nb at 1.79 Å and 4 Rb (1 at 2.65 and 3 at 3.62 Å)", "O2": "1 Nb at 1.88 Å, 1 Pu at 2.36 Å and 4 Rb (2 at 3.13, 1 at 3.16 and 1 at 3.35 Å)"}, "shortest_distances_of_other_pairs_Å": {"Rb–Nb": 3.54, "Rb–Pu": 3.88}, "lowest_mixture_of_other_formulas": [{"formula": "Rb3NbO4", "space_group": "Pnma", "share_of_atoms": 0.571, "formation_energy_eV_per_atom": -2.433, "structure_is_from": "Alexandria"}, {"formula": "PuNbO4", "space_group": "C2/c", "share_of_atoms": 0.429, "formation_energy_eV_per_atom": -3.37, "structure_is_by_analogy": true}], "energy_above_that_mixture_meV_per_atom": 3}, "structure": {"cell": {"a": 6.263, "c": 7.972}, "sites": [["Rb", "1a", 0, 0, 0], ["Rb", "2d", "1/3", "2/3", 0.3225], ["Pu", "1b", 0, 0, 0.5], ["Nb", "2d", "1/3", "2/3", 0.766], ["O", "2d", "1/3", "2/3", 0.9904], ["O", "6i", 0.1722, 0.8278, 0.6806]], "relaxed_in": "r²SCAN+U (U = 1 eV on Pu)", "before_relaxation": {"source": "a calculated one from the Alexandria database", "space_group": "P-3m1", "cell": {"a": 6.34, "c": 8.107}, "sites": [["Rb", "1a", 0, 0, 0], ["Rb", "2d", "1/3", "2/3", 0.3103], ["Pu", "1b", 0, 0, 0.5], ["Nb", "2d", "1/3", "2/3", 0.7554], ["O", "2d", "1/3", "2/3", 0.9799], ["O", "6i", 0.1707, 0.8293, 0.6729]]}}, "notes_on_the_results": {"notes": ["The hull is built from a list of measured and predicted phases of these elements, in the same method. Most of those were relaxed by a learned potential and then loosely by DFT, which in a few left the potential's cell as it was. Where a further search of such a phase's structure and magnetic order ended lower and lowers the hull, that result counts.", "The lowest orders that were compared lie within 1 meV per magnetic atom of each other, so in this method the crystal would order only below about 10 K, if at all, unless other pairs of spins couple more strongly.", "Through its 6 O, Pu shares corners with 6 Nb. Through its 4 O, Nb shares corners with 3 Pu. That count leaves out Rb.", "The magnetic order is undecided, since the lowest states are too close to rank with confidence.", "The gap depends on the order: in r²SCAN+U and on the same k-points, another state, with a net moment of 5.0 μB per formula unit, has a gap that is 0.13 eV narrower.", "An order of the f orbitals strains the crystal by up to 0.4% and shifts atoms by up to 0.02 Å, which is averaged out in the structure that is given. Before that averaging, Pu has 6 O (4 at 2.35 and 2 at 2.38 Å).", "Occupations of the f shells' natural orbitals, out of 1 for each spin, with U = 1 eV on Pu: Pu, majority 1.00, 0.99 × 3, 0.98, 0.07, 0.06 and minority 0.05 × 2, 0.04, 0.02 × 3, 0.00. These 5f orbitals are found without spin–orbit coupling, which would mix them, so the real states are combinations of them.", "The electrons with a U may settle in several states, and this is the lowest that a search found in this cell. The orbitals with a U have less symmetry than the starting structure, and the atoms were free to follow."]}, "run_times": {"relaxation_and_ground_state": ["The learned potential PET-OMat, first guess at the structure, which DFT may not use (14 atoms): 7 s on 4 vCPUs (Intel Xeon).", "r²SCAN+U single point, 10 runs (spin-polarised): from 27 s (14 atoms, 36 k-points, light settings) to 71 s (14 atoms, 36 k-points) on 4 vCPUs (Intel Xeon), summing to 7.4 min.", "r²SCAN+U single point, 6 runs (28 atoms, spin-polarised): from 7 s (25 k-points, light settings) to 79 s (72 k-points) on 16 vCPUs, summing to 2.7 min.", "r²SCAN+U search for the lowest filling of the orbitals, 3 runs (spin-polarised, light settings): from 37 s (28 atoms, 9 k-points) to 3.5 min (14 atoms, 16 k-points) on 4 vCPUs (Intel Xeon), summing to 7.3 min.", "r²SCAN+U relaxation, 4 runs (14 atoms, spin-polarised): from 80 s (144 k-points, 2 steps) to 4.2 min (36 k-points, 14 steps) on 16 vCPUs (Intel Xeon), summing to 10 min.", "r²SCAN+U single point with band energies, 3 runs (28 atoms, spin-polarised): from 48 s (16 k-points, bands at 11 k-points) to 2.4 min (72 k-points, bands at 62 k-points) on 16 vCPUs (Intel Xeon), summing to 4.9 min.", "r²SCAN+U+SOC single point with band energies, 2 runs (28 atoms, 16 k-points): 2.5 min (bands at 11 k-points) and 55 min (with a search for the band edges over many further k-points) on 16 vCPUs.", "Together these used 21 vCPU-hours."]}}